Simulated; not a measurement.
{"formula": "BeSiAsP", "space_group": "Cc", "property": "self-trapping of a carrier as a small polaron", "of": {"carrier": "electron"}, "method": {"name": "r²SCAN supercell at one k-point, searched from several distortions in PBEsol, with the carrier's self-interaction avoided by taking its energy from an orbital of the distorted, neutral cell and its forces from a run with a twentieth of it", "program": "VASP 6.6.1, with our DFT code for the permittivities", "known_error": "In 34 cases in oxides and halides, of which only three were free holes, it agreed with measurement on whether a carrier traps itself."}, "notes": ["A starting distortion around a single atom was calculated for Si and Be, and for no other element.", "The remaining notes are on the crystal's structure and ground state.", "The gap in r²SCAN is typically 20 to 30% too narrow, by our tests."], "values": {"trapping_energy_eV": 0.0}, "structure": {"cell": {"a": 7.39, "b": 7.39, "c": 6.372, "beta": 125.22}, "sites": [["Be", "4a", 0, 0.133, 0], ["Si", "4a", 0.0134, 0.3807, 0.4999], ["As", "4a", 0.1241, 0.1164, 0.7501], ["P", "4a", 0.1392, 0.3685, 0.2499]], "relaxed_in": "r²SCAN", "starting_structure": "a calculated one from the Open Quantum Materials Database"}, "ground_state": {"method": "r²SCAN", "program": "our DFT code", "energy_above_hull_meV_per_atom": 4, "magnetic_order": "none"}, "notes_on_the_results": {"notes": ["The supercell has 48 atoms, and its images lie 9.8 Å apart. In that cell, at one mean-value k-point, away from Γ, VASP relaxed three starting distortions with PBEsol, in which none bound the electron, and then the likeliest of them with r²SCAN. In r²SCAN, at that k-point, the undistorted cell's lowest empty orbital is 33% on Si, 33% on As, 19% on Be and 14% on P, counting only what lies within spheres about the atoms, which would miss much of it if it is s-like.", "No self-trapped electron was found. From the likeliest starting structure it spread too far to count as localised in both functionals, even when the forces that it exerts on the atoms were artificially increased. So the trapping energy is given as 0. A large polaron, wider than the cell, isn't ruled out."]}, "run_times": {"this_property": ["Our DFT code, r²SCAN single point (8 atoms, 75 k-points): 9 s on 4 vCPUs (AMD EPYC).", "Our DFT code, r²SCAN DFPT Γ-point phonons, permittivity and Born charges with their ground state (8 atoms, 147 k-points, 686-point k-mesh for the density and further k-points of its own for the field's response): 75 s on 16 vCPUs (AMD EPYC)."]}}